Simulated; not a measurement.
{"formula": "PtSe2", "space_group": "P-3m1", "property": "relaxed structure and ground state", "method": {"name": "vdW-DF-cx", "program": "VASP 6.6.1", "in_general": "The crystal is relaxed with density functional theory in VASP, a plane-wave PAW code, using vdW-DF-cx, a nonlocal van der Waals functional, with spin. DFT starts from a learned potential's guess (PET-MAD or PET-OMat) where that lies near the starting structure, and from the starting structure too where the guess goes far. A few collinear magnetic orders are tried wherever a moment survives, and the relaxation keeps the starting symmetry unless such an order lowers it. All this is at 0 K, for perfectly ordered crystals, without zero-point energy, spin–orbit coupling or a Hubbard U. VASP gives the energies, forces and stresses, and our own optimiser moves the atoms and the cell, with the stress corrected for the finite cutoff."}, "values": {"volume_Å3_per_atom": 20.0, "density_g_per_cm3": 9.77, "formation_energy_eV_per_atom": -0.382, "band_gap_eV": 0.0, "magnetic_order": "none"}, "structure": {"cell": {"a": 3.772, "c": 4.87}, "sites": [["Pt", "1a", 0, 0, 0], ["Se", "2d", "1/3", "2/3", 0.2635]], "relaxed_in": "vdW-DF-cx", "starting_structure": "a measured one from the Crystallography Open Database", "before_relaxation": {"space_group": "P-3m1", "cell": {"a": 3.731, "c": 5.072}, "sites": [["Pt", "1a", 0, 0, 0], ["Se", "2d", "1/3", "2/3", 0.25]]}}, "measured": ["Measured at an unlisted temperature: a = 3.731 Å and c = 5.072 Å (Zeitschrift für Physikalische Chemie, Abteilung B: Chemie der Elementarprozesse, Aufbau der Materie 2, 349, 1929; COD 1539198). Cells that old were often given in kX units, and so may be 0.2% too short. The relaxed volume is 1.9% smaller. In the measured cell, the relaxed fractional coordinates put every atom within 0.07 Å of its measured place."], "notes_on_the_results": {"notes": ["Relaxed PtSe₂: space group P-3m1, 3 atoms in the primitive cell, 20.00 Å³ per atom, 9.77 g/cm³", "Neighbours: Pt has 6 Se at 2.53 Å [PtSe₆ octahedron, angles 83 to 97°]. Se has 3 Pt at 2.53 Å. The shortest Pt–Pt distance is 3.77 Å.", "The strongest bonds, judged by their lengths, form layers, and the shortest contact between those is Se–Se at 3.17 Å.", "Formation energy: −0.382 eV per atom, from fcc Pt (space group Fm-3m) and trigonal Se (space group P3_121).", "Magnetism: no moments. No lower state came from starting with parallel spins.", "Band gap (vdW-DF-cx): none, so it is a metal. Its electrons could fill whole bands, but these overlap the next by at least 0.88 eV. The density of states at the Fermi level, averaged over about 0.1 eV, is 0.26 per eV per atom."]}, "run_times": {"this_calculation": ["VASP, vdW-DF-cx single point, 3 runs (3 atoms, light settings): from 15 s (525 k-points) to 27 s (100 k-points, spin-polarised) on 16 vCPUs, summing to 66 s.", "The learned potential PET-OMat, finite-difference Hessian to precondition DFT's relaxation, 3 runs (3 atoms): 9 to 10 s each on 4 vCPUs (AMD EPYC), summing to 28 s.", "VASP, vdW-DF-cx relaxation, 3 runs (3 atoms): from 66 s (384 k-points, 4 steps) to 1.8 min (2,112 k-points, 3 steps) on 16 vCPUs, summing to 4.7 min.", "VASP, vdW-DF-cx single point with band energies (3 atoms, 864 k-points, bands at 227 k-points): 42 s on 16 vCPUs (AMD EPYC).", "Together these used 1.8 vCPU-hours."]}}